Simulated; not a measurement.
{"molecule": "Nb(SH)4", "what": "How tetrakis(sulfanyl)niobium ionises, takes up an electron and breaks into ions, in the gas", "formula": "H4NbS4", "ligands": {"SH": "sulfanyl"}, "about": "Each species is calculated as one molecule in vacuum, in its lowest form found. Molecules are chosen to fill series, and some have never been made.", "series": ["The ions of M(SH)4, in the gas", "The ions of NbX4, in the gas", "The ions of Nb(SH)ₙ, in the gas", "Ions by the loss of SH from M(SH)4, in the gas", "Ions by the loss of X from NbX4, in the gas", "Ions by the loss of SH from Nb(SH)ₙ, in the gas"], "method": {"program": "PySCF 2.15.1, with density fitting. Our own code converges most of its orbitals, by direct minimisation, moves the atoms, and does some of its sums in a faster order.", "structures": "Relaxed in ωB97X-D3(BJ) and def2-TZVP (def2-SVP on C and H past 12 atoms), with core potentials beyond Kr, and with diffuse s and p functions for an anion. Differences of its forces gave the harmonic vibrations. Hirshfeld's charges and spins rest on spherical, spin-restricted Hartree–Fock atoms in their ground configurations, with fractional fillings.", "search": "A neutral's shapes, conformers and spins were searched with the learned potential OrbMol-v2, and then with DFT. Each ion was relaxed in its likely spins, first in def2-SVP, from the neutral's structure, from forms that the potential proposed and, with up to 8 atoms, from stretched and bent ones. It's the lowest form that any start reached, even if its bonds changed. Other isomers weren't searched for, and may lie lower.", "energies": "Differences of single points on those structures, with all electrons and scalar relativity (X2C), in x2c-TZVPPall with diffuse s, p and d functions (on H, x2c-TZVPall with a diffuse s). Each electronic state is the lowest found in ωB97X-D3(BJ), and the other methods start from it. Open shells are unrestricted, and so is a singlet where that was found to lower it. The main method is ωB97M-V, whose VV10 term is added after convergence, and B2GP-PLYP is a double hybrid. Each species has the spin that is lowest in ωB97M-V, unless all three other functionals put another lower. PBE0, and r²SCAN more so, tend to spread a hole or an extra electron too widely, which makes such ions too stable. An anion counts only if it holds its electron, in ωB97M-V and at its own structure, since the energy of one that doesn't depends on the basis.", "CCSD(T)": "On BHandHLYP's determinant of the same state, in x2c-QZVPPall with diffuse s to f functions (on H, x2c-TZVPPall with diffuse s and p). The empty orbitals are cut to the natural ones with fillings over about 10⁻⁴, and MP2 adds the rest. The valence is correlated, with the outer core of groups 1 to 12 and the filled d shell of groups 13 and 14. It isn't extrapolated to a complete basis.", "shared_terms": "Every method's value includes the same spin–orbit shift, from two-component X2C with Boettger's screening, in a split-valence basis, with 30% exact and 70% non-collinear Slater exchange, whose spin part is scaled where a transition metal's spin would otherwise change. In tests that scaling itself lowered a state by up to 0.14 eV (2% of an ionisation energy), and which states had it isn't recorded. The shift can also miss much of a degenerate level's lowering, which matters most in small radicals of heavy metals. Adiabatic values and thresholds are for 0 K, with the same unscaled zero-point energies. Vertical ones have none. An affinity is positive where the anion lies below the neutral.", "neutrals_whose_search_was_refined_in_PBE0-D3(BJ)_in_dft": ["SH"]}, "checks_against_measurements": ["On 24 measured vertical ionisation energies of transition metals' compounds (d⁰ and d¹⁰ halides and oxides, metallocenes and two carbonyls), ωB97M-V is off by a mean of 0.22 eV (2.3%), which passes the limit of 5% that was set beforehand, as do its trends. It had no case like this one, so this counts as unchecked.", "On 23 measured adiabatic ionisation energies of transition metals' compounds (small oxides, carbonyls, Cp compounds and three monofluorides), ωB97M-V is off by a mean of 0.22 eV (2.9%), which passes the limit of 5% that was set beforehand, as do its trends. It had no case like this one, so this counts as unchecked.", "On 36 measured adiabatic electron affinities of transition metals' compounds (mostly oxides and carbonyls, with only two halides), ωB97M-V is off by a mean of 0.20 eV (9.8%), which passes the limit of 12% that was set beforehand, as do its trends. It had no case like this one, so this counts as unchecked.", "On 14 measured vertical detachment energies (two thirds of them of metal halides' closed-shell anions), ωB97M-V is off by a mean of 0.13 eV (2.7%), but that is too few to judge. It gave no value for 1 more. Its mean signed error is -2.0%, and its largest is 0.22 eV. Its differences between related molecules are 17% off, and 5 of the 5 that are clearly not zero have the right sign. The other methods' mean errors are PBE0-D3(BJ) 11.1% on 14, r²SCAN-D4 15.0% on 14, B2GP-PLYP-D3(BJ) 5.4% on 14, CCSD(T) 1.2% on 14.", "On 16 measured thresholds of dissociative ionisation (of halomethanes, three hydrides and three carbonyls), ωB97M-V is off by a mean of 0.25 eV (2.1%), which passes the limit of 3% that was set beforehand, as do its trends. It had no case like this one, so this counts as unchecked.", "Vertical affinities and the other thresholds have no check of their own."], "check_of_the_search": "120 of these molecules, of up to 25 atoms, were drawn at random and calculated again from other starts, with twice the search. Of 63 main-group ones, 59 kept their ionisation energies and adiabatic affinity within 0.05 eV (about 0.5% of an ionisation energy), and in 1 a value changed by over 0.2 eV or only one search found the ion. Of 57 with a transition metal, 54 kept their ionisation energies and adiabatic affinity within 0.05 eV (about 0.5% of an ionisation energy), and in none a value changed by over 0.2 eV or only one search found the ion.", "check_in_a_second_code": "Psi4 1.11 repeated ωB97M-V's single points for 56 small molecules drawn at random, from its own first guess and with no search for the electronic state. Of 99 adiabatic ionisation energies and affinities, 88 agree within 0.02 eV (about 0.2% of an ionisation energy, or 1% of an affinity), and 9 differ by over 0.1 eV. In 8 of those Psi4's total energies are the higher, as they would be if it stopped in a higher state. The median difference is 0.3 meV. ", "doubts": ["Some of these results are doubtful; see the notes after them."], "ionisation": {"vertical_ionisation_energy": {"eV": {"ωB97M-V": 7.9, "PBE0-D3(BJ)": 7.79, "r²SCAN-D4": 7.61, "B2GP-PLYP-D3(BJ)": 7.57, "CCSD(T)": 7.71}, "agreement": "They agree on its sign, and span 0.33 eV (4% of ωB97M-V's).", "of_which_eV": {"spin–orbit": 0.0}}, "adiabatic_ionisation_energy": {"eV": {"ωB97M-V": 7.44, "PBE0-D3(BJ)": 7.34, "r²SCAN-D4": 7.2, "B2GP-PLYP-D3(BJ)": 7.12, "CCSD(T)": 7.27}, "agreement": "They agree on its sign, and span 0.32 eV (4% of ωB97M-V's).", "of_which_eV": {"zero-point": 0.0, "spin–orbit": 0.0}}, "the_ion's_relaxation_from_the_neutral's_structure_in_ωB97M-V_eV": -0.46, "the_orbital_that_is_emptied_in_ωB97M-V": {"percent_on": {"Nb 4d": 81, "H 1s": 8, "S 3p": 6}, "rms_radius_Å": 1.6, "without_that_electron_it_is_a": "singlet"}}, "attachment": {"vertical_electron_affinity": {"eV": {"ωB97M-V": 1.63, "PBE0-D3(BJ)": 1.49, "r²SCAN-D4": 1.35, "B2GP-PLYP-D3(BJ)": 1.37, "CCSD(T)": 1.54}, "agreement": "They agree on its sign, and span 0.28 eV (17% of ωB97M-V's).", "of_which_eV": {"spin–orbit": 0.0}}, "adiabatic_electron_affinity": {"eV": {"ωB97M-V": 1.97, "PBE0-D3(BJ)": 1.81, "r²SCAN-D4": 1.72, "B2GP-PLYP-D3(BJ)": 1.69, "CCSD(T)": 1.84}, "agreement": "They agree on its sign, and span 0.28 eV (14% of ωB97M-V's).", "of_which_eV": {"zero-point": 0.03, "spin–orbit": 0.0}}, "anion's_vertical_detachment_energy": {"eV": {"ωB97M-V": 2.45, "PBE0-D3(BJ)": 2.33, "r²SCAN-D4": 2.21, "B2GP-PLYP-D3(BJ)": 2.17, "CCSD(T)": 2.29}, "agreement": "They agree on its sign, and span 0.28 eV (11% of ωB97M-V's).", "of_which_eV": {"spin–orbit": 0.0}}, "the_ion's_relaxation_from_the_neutral's_structure_in_ωB97M-V_eV": -0.32, "the_extra_electron's_orbital_in_the_relaxed_anion_in_ωB97M-V": {"percent_on": {"Nb 4d": 72, "S 3p": 19, "beyond the free atoms' filled and partly filled shells": 5}, "rms_radius_Å": 1.7, "without_that_electron_it_is_a": "doublet"}}, "breaking": {"a_threshold_is": "The least energy that an electron has to bring, for two parts at rest in their lowest forms. An ion can appear later than that, since no barrier or rate of breaking is calculated, and attachment happens only at the molecule's resonances, which aren't calculated either. A negative threshold means that the step gives out energy. To break a bond into neutrals or an ion pair, an electron usually has to excite the molecule first, which can take several eV more than the energy given. Only the breaks that are listed were calculated, and another, such as one within a ligand or the loss of H2 or HX, may need less.", "breaks": [{"parts": [{"species": "Nb(SH)3", "name": "tris(sulfanyl)niobium", "spins": {"Nb(SH)3": "triplet", "Nb(SH)3⁺": "doublet", "Nb(SH)3⁻": "doublet"}, "in_ωB97M-V_eV": {"adiabatic ionisation energy": 7.45, "adiabatic electron affinity, to Nb(SH)3⁻ (rearranged)": 3.12}, "notes": ["Nb(SH)3⁻ has 1 stretched or broken S–H bond (3.14 Å) and 1 new Nb–H contact at a bonding distance (1.78 Å).", "In the search's def2-SVP, the lowest form with the neutral's bonds is a quartet 1.3 eV higher, which may not be a minimum."]}, {"species": "SH", "name": "sulfanyl radical", "spins": {"SH": "doublet", "SH⁺": "triplet", "SH⁻": "singlet"}, "in_ωB97M-V_eV": {"adiabatic ionisation energy": 10.39, "adiabatic electron affinity": 2.27}}], "thresholds": [{"bond dissociation energy at 0 K": "Nb(SH)4 → Nb(SH)3 + SH", "eV": {"ωB97M-V": 3.4, "PBE0-D3(BJ)": 3.48, "r²SCAN-D4": 3.52, "B2GP-PLYP-D3(BJ)": 3.62, "CCSD(T)": 3.49}, "agreement": "They agree on its sign, and span 0.22 eV (6% of ωB97M-V's).", "of_which_eV": {"zero-point": -0.1, "spin–orbit": -0.03}}, {"dissociative ionisation": "e⁻ + Nb(SH)4 → Nb(SH)3⁺ + SH + 2 e⁻", "eV": {"ωB97M-V": 10.85, "PBE0-D3(BJ)": 10.85, "r²SCAN-D4": 10.79, "B2GP-PLYP-D3(BJ)": 10.84, "CCSD(T)": 10.85}, "agreement": "They agree on its sign, and span 0.06 eV (1% of ωB97M-V's).", "of_which_eV": {"zero-point": -0.09, "spin–orbit": -0.03}, "dissociation_energy_of_Nb(SH)4⁺_into_these_in_ωB97M-V_eV": 3.41}, {"dissociative ionisation": "e⁻ + Nb(SH)4 → Nb(SH)3 + SH⁺ + 2 e⁻", "eV": {"ωB97M-V": 13.78, "PBE0-D3(BJ)": 13.84, "r²SCAN-D4": 13.89, "B2GP-PLYP-D3(BJ)": 13.91, "CCSD(T)": 13.84}, "agreement": "They agree on its sign, and span 0.13 eV (1% of ωB97M-V's).", "of_which_eV": {"zero-point": -0.11, "spin–orbit": 0.0}, "dissociation_energy_of_Nb(SH)4⁺_into_these_in_ωB97M-V_eV": 6.35}, {"dissociative attachment": "e⁻ + Nb(SH)4 → Nb(SH)3⁻ (rearranged) + SH", "eV": {"ωB97M-V": 0.28, "PBE0-D3(BJ)": 0.47, "r²SCAN-D4": 0.41, "B2GP-PLYP-D3(BJ)": 0.33, "CCSD(T)": 0.17}, "agreement": "They agree on its sign, and span 0.30 eV (107% of ωB97M-V's).", "of_which_eV": {"zero-point": -0.14, "spin–orbit": -0.02}, "dissociation_energy_of_Nb(SH)4⁻_into_these_in_ωB97M-V_eV": 2.25}, {"dissociative attachment": "e⁻ + Nb(SH)4 → Nb(SH)3 + SH⁻", "eV": {"ωB97M-V": 1.13, "PBE0-D3(BJ)": 1.29, "r²SCAN-D4": 1.31, "B2GP-PLYP-D3(BJ)": 1.44, "CCSD(T)": 1.24}, "agreement": "They agree on its sign, and span 0.31 eV (27% of ωB97M-V's).", "of_which_eV": {"zero-point": -0.1, "spin–orbit": 0.0}, "dissociation_energy_of_Nb(SH)4⁻_into_these_in_ωB97M-V_eV": 3.11}, {"ion pair": "e⁻ + Nb(SH)4 → Nb(SH)3⁺ + SH⁻ + e⁻", "eV": {"ωB97M-V": 8.58, "PBE0-D3(BJ)": 8.66, "r²SCAN-D4": 8.59, "B2GP-PLYP-D3(BJ)": 8.66, "CCSD(T)": 8.6}, "agreement": "They agree on its sign, and span 0.08 eV (1% of ωB97M-V's).", "of_which_eV": {"zero-point": -0.09, "spin–orbit": 0.0}}]}], "notes": ["In ωB97M-V the lowest dissociative ionisation here is e⁻ + Nb(SH)4 → Nb(SH)3⁺ + SH + 2 e⁻, at 10.85 eV. It's the lowest in the other methods too.", "In ωB97M-V the lowest dissociative attachment here is e⁻ + Nb(SH)4 → Nb(SH)3⁻ (rearranged) + SH, at 0.28 eV. It's the lowest in the other methods too.", "Of the thresholds given, the lowest whose ion keeps its own bonds is e⁻ + Nb(SH)4 → Nb(SH)3 + SH⁻, at 1.13 eV."]}, "structures": [{"species": "Nb(SH)4", "spin": "doublet", "⟨S²⟩_in_ωB97M-V": 0.76, "starts_relaxed": {"by the learned potential": 32, "by DFT": 3}, "in_ωB97X-D3(BJ)": {"parts": [{"part": "Nb", "count": 1, "Hirshfeld_charge_e": 0.54, "Hirshfeld_spin": 0.82}, {"part": "SH", "count": 3, "distances_Å": {"Nb–S": 2.331}, "Hirshfeld_charge_e": -0.14, "Hirshfeld_spin": 0.05}, {"part": "SH", "count": 1, "distances_Å": {"Nb–S": 2.342}, "Hirshfeld_charge_e": -0.14, "Hirshfeld_spin": 0.04}], "angles_degrees": {"S–Nb–S": [107, 108, 110, 111, 112]}, "zero_point_energy_eV": 1.001, "atoms_Å": "Nb 0.000 0.000 0.000; S -1.907 1.284 0.382; H -1.963 1.119 1.715; S 1.706 0.685 1.435; H 1.660 1.999 1.155; S -0.372 -2.278 0.397; H 0.250 -2.278 1.588; S 0.617 0.260 -2.226; H 1.603 -0.655 -2.246"}}, {"species": "Nb(SH)4⁺", "spin": "singlet", "spins_relaxed": ["singlet", "triplet"], "starts_relaxed": {"by the learned potential": 38, "by DFT": 4}, "in_ωB97X-D3(BJ)": {"parts": [{"part": "Nb", "count": 1, "Hirshfeld_charge_e": 0.68}, {"part": "SH", "count": 2, "distances_Å": {"Nb–S": 2.28}, "Hirshfeld_charge_e": 0.08}, {"part": "SH", "count": 1, "distances_Å": {"Nb–S": 2.267}, "Hirshfeld_charge_e": 0.11}, {"part": "SH", "count": 1, "distances_Å": {"Nb–S": 2.295}, "Hirshfeld_charge_e": 0.05}], "angles_degrees": {"S–Nb–S": [106, 107, 108, 109, 111, 116]}, "zero_point_energy_eV": 1.006, "atoms_Å": "Nb 0.000 0.000 0.000; S -0.345 -0.467 2.205; H -0.713 -1.738 1.939; S -2.017 0.646 -0.809; H -1.432 0.749 -2.026; S 1.408 1.795 -0.070; H 2.433 1.015 0.341; S 0.694 -1.861 -1.150; H 1.963 -1.723 -0.712"}}, {"species": "Nb(SH)4⁻", "spin": "triplet", "⟨S²⟩_in_ωB97M-V": 2.01, "spins_relaxed": ["singlet", "triplet"], "electronic_energies_of_other_low_spins_over_this_one_eV": {"singlet": {"ωB97M-V": 0.01, "PBE0-D3(BJ)": 0.0, "r²SCAN-D4": 0.02, "B2GP-PLYP-D3(BJ)": 0.0, "note": "This is a mixture of spins (⟨S²⟩ is 0.17 in ωB97M-V), so the pure singlet's gap may differ much."}}, "starts_relaxed": {"by the learned potential": 68, "by DFT": 6}, "in_ωB97X-D3(BJ)": {"parts": [{"part": "Nb", "count": 1, "Hirshfeld_charge_e": 0.36, "Hirshfeld_spin": 1.59}, {"part": "SH", "count": 4, "distances_Å": {"Nb–S": 2.421}, "Hirshfeld_charge_e": -0.34, "Hirshfeld_spin": 0.1}], "angles_degrees": {"S–Nb–S": [99, 100, 114, 115, 116]}, "zero_point_energy_eV": 0.97, "atoms_Å": "Nb 0.000 0.000 0.000; S 1.849 1.546 0.224; H 1.657 1.915 1.502; S 0.011 -1.009 2.208; H -1.252 -1.463 2.202; S 0.256 -1.562 -1.836; H -0.252 -0.814 -2.830; S -2.127 0.982 -0.634; H -2.063 2.088 0.124"}}], "notes_on_the_results": {"doubts": ["The singlet of Nb(SH)4⁻ lies too close to its triplet to be sure of its spin.", "In ωB97M-V, Nb(SH)4⁻ at the neutral's structure is a mixture of spins (⟨S²⟩ is 0.22, against 0.00 for a pure singlet), and no energy is corrected for that."]}, "run_times": ["search over shapes, conformers and spins, with the learned potential OrbMol-v2, 2 runs (7 to 9 atoms): 32 to 41 s each on 4 vCPUs (AMD EPYC).", "ωB97X-D3(BJ) relaxations of a neutral species, with its vibrations, and its single points in four functionals and with spin–orbit coupling, and its ions at that structure, its Hartree–Fock orbitals and its dipole in small fields, in PySCF (9 atoms): 1,158 s on 8 vCPUs (Intel Xeon).", "CCSD(T) in a quadruple-zeta basis, in PySCF, 12 runs (7 to 9 atoms): 241 to 4,924 s each on 16 vCPUs (AMD EPYC, Intel Xeon).", "search over the ions' shapes, conformers and spins, with the learned potential OrbMol-v2, 2 runs (7 to 9 atoms): 52 to 74 s each on 4 vCPUs (AMD EPYC).", "ωB97X-D3(BJ) relaxations of a cation, with its vibrations, and its single points in four functionals and with spin–orbit coupling, in PySCF (9 atoms): 692 s on 8 vCPUs (AMD EPYC).", "ωB97X-D3(BJ) relaxations of an anion, with its vibrations, and its single points in four functionals and with spin–orbit coupling, in PySCF (9 atoms): 1,846 s on 8 vCPUs (AMD EPYC).", "ωB97X-D3(BJ) relaxations of a neutral species, with its vibrations, and its single points in four functionals and with spin–orbit coupling, and its ions at that structure, its Hartree–Fock orbitals and its dipole in small fields, in PySCF, 2 runs (2 to 7 atoms): 40 to 1,677 s each on 4 vCPUs (AMD EPYC).", "ωB97X-D3(BJ) relaxations of a cation, with its vibrations, and its single points in four functionals and with spin–orbit coupling, in PySCF, 2 runs (2 to 7 atoms): 25 to 1,158 s each on 4 vCPUs (AMD EPYC).", "ωB97X-D3(BJ) relaxations of an anion, with its vibrations, and its single points in four functionals and with spin–orbit coupling, in PySCF, 2 runs (2 to 7 atoms): 28 to 1,193 s each on 4 vCPUs (AMD EPYC).", "CCSD(T) in a quadruple-zeta basis, in PySCF, 3 runs (2 atoms): 8 to 18 s each on 4 vCPUs (AMD EPYC).", "a repeat of two charges' ωB97M-V single points, for the orbital between them, in PySCF (9 atoms): 291 s on 8 vCPUs (AMD EPYC)."]}